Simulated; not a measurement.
{"formula": "Cd2ZnTe3", "space_group": "Cc", "property": "lattice thermal conductivity", "of": {"temperature_K": 300}, "method": {"name": "the phonons' Boltzmann equation with three-phonon, four-phonon and isotope scattering, and wave-like tunnelling between branches, on forces from r²SCAN+rVV10", "program": "The DFT code, phono3py 4.13 and FourPhonon 1.3, with our own scripts for the force constants", "known_error": "In our test of r²SCAN near 300 K on 44 crystals that are bonded in three dimensions, it lay typically 13% above single crystals' measured values and 50% above polycrystals', and one in ten was off by a factor of 2."}, "notes": ["Cd and Zn are ordered here on sites with like surroundings, over which a real sample may mix them at random. The conductivity is the ordered model's. Scattering by disorder is left out, so the disordered alloy's may be several times lower, above all where it mixes unlike masses.", "The conductivity is a mean over directions, for the perfect lattice as it is at 0 K, whether or not that survives to this temperature.", "The force constants were fitted to the forces in 142 randomly displaced supercells, with Born charges found by perturbation theory with r²SCAN.", "The strongest bonds set the cubic forces' share, which says little of a loosely held atom.", "The carriers' medians are weighted by the heat that each mode carries, and that of the free path needn't be the product of the other two. These medians follow whichever modes still carry the heat, so more scattering can raise them.", "Branches are counted from the lowest at each wavevector.", "The phonons' mesh has 810 wavevectors, and a listed mode's share of the heat is that of all its equivalent wavevectors together. The modes nearest Γ also stand for the longer waves that the mesh misses, so their shares, and those of the lowest frequencies, depend on the mesh. The four-phonon rates are sampled at random, so the lifetime and share of a mode that is scattered mostly that way can be far off.", "Tunnelling between branches is in the conductivity, and is left out of the shares of the heat and of the medians.", "An element's sites are numbered in the order in which the structure lists them.", "Wavevectors q are in the reciprocal axes of the conventional cell.", "The values leave out spin–orbit coupling.", "The remaining notes are on the crystal's structure and ground state.", "The gap in r²SCAN+rVV10 is typically 20 to 30% too narrow, by our tests.", "With spin–orbit coupling a gap in r²SCAN+rVV10 is usually too narrow, so it needn't be nearer the real one than the gap without."], "values": {"conductivity_W_per_m_K": 4.0, "conductivity_by_axis_W_per_m_K": {"a": 4.3, "b": 3.9, "c": 3.9}, "isotopically_pure_conductivity_W_per_m_K": 4.0, "conductivity_in_100_nm_grains_W_per_m_K": 1.9, "conductivity_by_axis_within_one_100_nm_grain_W_per_m_K": {"a": 1.9, "b": 1.8, "c": 1.8}, "frequency_below_which_heat_is_carried_in_100_nm_grains_cm-1": {"50%": 31, "90%": 89}, "percent_of_heat_by_the_lowest_three_branches_in_100_nm_grains": 54, "lattice_thermal_diffusivity_mm2_per_s": 3.2, "isochoric_heat_capacity_MJ_per_m3_K": 1.25, "heat_carriers": {"median_free_path_nm": 170, "median_speed_km_per_s": 1.7, "median_lifetime_ps": 92, "percent_of_heat_capacity_that_carries_half_the_heat": 0.54}, "frequency_below_which_heat_is_carried_cm-1": {"50%": 23, "90%": 63}, "percent_of_heat_by_frequency_cm-1": {"0 to 20": 41, "20 to 30": 31, "30 to 40": 8, "40 to 50": 5, "50 to 60": 3, "60 to 70": 3, "70 to 80": 2, "80 to 90": 2, "over 90": 4}, "percent_of_heat_by_branch": {"1": 29, "2": 27, "3": 21, "4": 2, "5": 2, "6": 1, "7 to 36": 18}, "modes_that_carry_the_most_heat": [{"branch": 3, "at": "q = (0, 1/5, 0)", "equivalent_wavevectors": 2, "frequency_cm-1": 17, "speed_km_per_s": 3.4, "lifetime_ps": 230, "percent_of_heat": 3.4}, {"branch": 3, "at": "q = (1/9, 1/5, 0)", "equivalent_wavevectors": 4, "frequency_cm-1": 24, "speed_km_per_s": 3.3, "lifetime_ps": 120, "percent_of_heat": 2.9}, {"branch": 3, "at": "q = (0, 1/5, 1/9)", "equivalent_wavevectors": 4, "frequency_cm-1": 23, "speed_km_per_s": 3.3, "lifetime_ps": 120, "percent_of_heat": 2.8}, {"branch": 3, "at": "q = (1/9, 0, 0)", "equivalent_wavevectors": 2, "frequency_cm-1": 19, "speed_km_per_s": 3.6, "lifetime_ps": 160, "percent_of_heat": 2.5}, {"branch": 3, "at": "q = (0, 0, 1/9)", "equivalent_wavevectors": 2, "frequency_cm-1": 19, "speed_km_per_s": 3.6, "lifetime_ps": 150, "percent_of_heat": 2.5}, {"branch": 3, "at": "q = (1/9, 0, −1/9)", "equivalent_wavevectors": 2, "frequency_cm-1": 18, "speed_km_per_s": 3.1, "lifetime_ps": 180, "percent_of_heat": 2.2}, {"branch": 3, "at": "q = (1/9, 1/5, −1/9)", "equivalent_wavevectors": 4, "frequency_cm-1": 27, "speed_km_per_s": 3.5, "lifetime_ps": 75, "percent_of_heat": 1.9}, {"branch": 2, "at": "q = (1/9, 1/5, 0)", "equivalent_wavevectors": 4, "frequency_cm-1": 14, "speed_km_per_s": 2.0, "lifetime_ps": 190, "percent_of_heat": 1.7}], "heat_capacity_weighted_anharmonic_linewidth_percent_of_frequency": 1.9, "cubic_forces_at_classical_thermal_displacements_percent_of_harmonic": 23, "four_phonon_percent_of_heat_carrying_phonons_scattering": 22, "tunnelling_percent_of_conductivity": 3}, "structure": {"cell": {"a": 7.791, "b": 13.542, "c": 7.771, "beta": 109.16}, "sites": [["Cd", "4a", 0, 0.0845, 0], ["Cd", "4a", 0.0022, 0.2542, 0.4994], ["Zn", "4a", 0.0006, 0.4203, 0.9987], ["Te", "4a", 0.1166, 0.4253, 0.3602], ["Te", "4a", 0.1208, 0.2601, 0.8823], ["Te", "4a", 0.1423, 0.0843, 0.3832]], "relaxed_in": "r²SCAN+rVV10", "starting_structure": "a calculated one from the Alexandria database"}, "ground_state": {"method": "r²SCAN+rVV10", "program": "dft", "energy_above_hull_meV_per_atom": 4, "magnetic_order": "none"}, "notes_on_the_results": {"notes": ["The conductivity would be 31% higher without four-phonon scattering, and unchanged in the relaxation-time approximation.", "Our own correction for the longest sound waves, which phono3py's mesh samples poorly, gives 14% of the conductivity.", "The grains' walls are taken to scatter every phonon. The conductivity in grains includes 0.12 W/(m K) of tunnelling, which was calculated again with the walls' scattering added to the modes' widths. The values by axis within one grain include tunnelling.", "Tunnelling isn't calculated again for the mean values without four-phonon scattering and with one isotope of each element, but is held at 0.12 W/(m K).", "By the fitted force constants, the lowest optical mode at Γ is 30 cm⁻¹, moving the atoms mostly along a, with 49% of its kinetic energy on Te (20% on Te1 and 17% on Te2) and 46% on Cd (24% on Cd1 and 22% on Cd2); and the lowest mode of the waves that double the cell, at q = (0, 0, 1/2), is 25 cm⁻¹, with 52% of its kinetic energy on Te (20% on Te3 and 17% on Te1) and 40% on Cd (20% on Cd1 and 20% on Cd2). Under 40 cm⁻¹ the fit can be off by tens of cm⁻¹, and can hide a weak instability. A mode can be low because its atoms are heavy, so these shares needn't show which atom is held most loosely.", "A separate calculation of its harmonic spectrum, by frozen waves, found no imaginary mode at its own wavevectors."]}, "run_times": {"this_property": ["Drawing of randomly displaced supercells: 2 s on 4 vCPUs (AMD EPYC).", "r²SCAN+rVV10 single point, 122 runs: from 8 s (36 atoms, 6 k-points) to 62 s (60 atoms, 12 k-points) on 16 vCPUs, summing to 49 min.", "r²SCAN+rVV10 single point, 19 runs: from 26 s (36 atoms, 9 k-points) to 3.1 min (36 atoms, 18 k-points) on 4 vCPUs, summing to 24 min.", "r²SCAN+rVV10 single point, 5 runs (60 atoms): from 3 s to 4 s (both of those: 6 k-points) on one H100 GPU, summing to 17 s.", "r²SCAN DFPT permittivity and Born charges with their ground state (12 atoms, 4×4×4 k-mesh, 6×6×6 k-mesh for the density and further k-points of its own for the field's response): 3.1 min on 16 vCPUs (AMD EPYC).", "phono3py and FourPhonon, phonon Boltzmann transport with three-phonon scattering and randomly sampled four-phonon processes, after a fit of force constants to given forces (12 atoms, 810 three-phonon q-points): 8.3 min on 16 vCPUs (AMD EPYC).", "Together these used 18 vCPU-hours and 17 s of an H100."]}}